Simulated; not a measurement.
{"formula": "DyCoSn", "space_group": "Pnma", "property": "magnetic ordering temperature, exchange couplings and magnons", "method": {"name": "r²SCAN linear response, with a classical Monte Carlo", "program": "Our DFT code and UppASD 6.0.2"}, "notes": ["The spins are turned slightly, with all the electrons free to relax, and the energy is mapped on E = −Σ J e·e over pairs of unit vectors, so a positive J favours parallel spins.", "The model leaves out anisotropy, which can hold a collinear order against a small gain.", "The Curie–Weiss temperature is much rougher than an ordering temperature, and can have the wrong sign where couplings compete.", "A coupling's neighbours are the number of such pairs that an atom of its first site has, on average.", "The values leave out spin–orbit coupling.", "The remaining notes are on the crystal's structure and ground state.", "Dy is calculated as trivalent, with its 4f electrons held in the core, so their moment and levels are left out. Its PAW file is pslibrary's, regenerated with an added f projector that was set by agreement with VASP.", "r²SCAN puts the magnetic metals Cr, Fe and Co too low in energy beside many of their compounds, so one that has been made can seem unstable, most of all where that element is among its competing phases.", "A non-collinear magnetic order, of which none was calculated, may be lower.", "The ground state's values with spin–orbit coupling are our DFT code's without it, plus the changes that VASP finds in r²SCAN, since our DFT code can't add it with our PAW files that hold 4f electrons in the core.", "r²SCAN can give a metal moments that are too large, or that the real one lacks, and can choose the wrong order."], "caution": "Some of these results are doubtful; see the notes after them.", "structure": {"cell": {"a": 7.344, "b": 4.584, "c": 7.437}, "sites": [["Dy", "4c", 0.024, 0.25, 0.2119], ["Co", "4c", 0.3429, 0.25, 0.9335], ["Sn", "4c", 0.2084, 0.25, 0.6026]], "relaxed_in": "r²SCAN", "starting_structure": "a calculated one from the Materials Project"}, "values": {"neel_temperature_without_4f_moments_K": 225, "mean_field_temperature_without_4f_moments_K": 349, "curie_weiss_temperature_without_4f_moments_K": -92, "model_keeps_the_order": false, "magnon_bandwidth_meV": null, "mean_spins_with_what_they_induce_μB": {"Co": 1.37}, "chief_couplings": [{"pair": "Co–Co", "distance_Å": 3.4, "neighbours": 2, "spins": "parallel", "J_meV": 26.7}, {"pair": "Co–Co", "distance_Å": 4.58, "neighbours": 6, "spins": "67% opposed", "J_meV": -10.3}, {"pair": "Co–Co", "distance_Å": 4.58, "neighbours": 2, "spins": "opposed", "J_meV": -3.0}, {"pair": "Co–Co", "distance_Å": 5.62, "neighbours": 2, "spins": "parallel", "J_meV": 2.1}, {"pair": "Co–Co", "distance_Å": 5.97, "neighbours": 2, "spins": "opposed", "J_meV": -1.6}, {"pair": "Co–Co", "distance_Å": 6.48, "neighbours": 4, "spins": "opposed", "J_meV": -1.2}, {"pair": "Co–Co", "distance_Å": 7.53, "neighbours": 4, "spins": "opposed", "J_meV": -0.7}]}, "measured": ["The measured magnetic order of its Dy atoms is antiferromagnetic, in a square-modulated pattern, by neutron diffraction, on a polycrystal, at low temperature (Bazela et al., Journal of Magnetism and Magnetic Materials, 1994). The calculation holds the 4f electrons of Dy in the core, and so leaves out their moments.", "The measured Néel temperature of its Dy atoms is 10 K (Gorlich et al., Journal of Physics Condensed Matter, 1994). The calculation holds the 4f electrons of Dy in the core, and so leaves out their moments.", "A real order can be non-collinear, or repeat over a longer distance than any of the few arrangements that are calculated."], "ground_state": {"method": "r²SCAN", "program": "our DFT code", "energy_above_hull_meV_per_atom": 51, "magnetic_order_without_4f_moments": "antiferromagnetic"}, "notes_on_the_results": {"notes": ["In this calculation it is a metal. The 4f spins of Dy are left out, since those electrons are held in the core. So these results are for the other spins alone. In the real crystal the 4f spins couple to those, which can change the order, its temperature and its magnons, most where the other spins' own couplings are weak.", "All of one atom's couplings add up to: Co +89.7 meV. In such a sum each counts as positive where it favours this order. The model fades them out between 12 and 24 Å, and each sum is of the faded ones, though the chief couplings are given whole. In the model, parallel spins lie 57 meV per spin above this order, with the structure held.", "Cooled in UppASD, the model ends in a spiral or canted state, 0.41 meV per spin below this order. That gain is 0.9% of the cooled state's energy. In that state the Co–Co pairs at 3.40 Å that are parallel in this order have a mean cosine of +0.94, and the Co–Co pairs at 4.58 Å that are parallel in this order have a mean cosine of +0.77.", "In a classical Monte Carlo (UppASD) the cooled state orders at 225 K, against 349 K in mean field. That state isn't the collinear order that was calculated, but is nearly level with it and has no net moment either, so its temperatures are taken for the crystal's. Couplings that oppose this order cancel 33% of those that favour it. The Monte Carlo's figure is sensitive to errors in that share.", "The response is on a k-mesh of 432 points, with a smearing of 0.1 eV.", "A metal's distant couplings converge slowly. In our test on 142 metals of up to 16 atoms, by the force theorem, a k-mesh 1.5 times as fine, with the couplings faded out by 36 Å, changed the mean-field temperature by a median 1%. It changed those stiffnesses and magnon speeds that we would give as values by a median 3%, and one in ten by over 14%, and it reversed the order's stability against small turns in 9 of the metals.", "The remaining notes are on the crystal's structure and ground state.", "Learned potentials relaxed some other structures of this formula and put them higher, and DFT didn't calculate them, so one may still be lower."]}, "run_times": {"this_property": ["Our DFT code, r²SCAN single point (12 atoms, 60 k-points, spin-polarised, light settings): 17 s on 4 vCPUs (AMD EPYC).", "Our DFT code, r²SCAN single point with exchange couplings (12 atoms, 432 k-points, spin-polarised): 8.4 min on 16 vCPUs (Intel Xeon).", "UppASD, classical Heisenberg Monte Carlo temperature scan with the model's ground state (4 spins and 1,864 couplings per cell, supercells of some thousands of spins): 9.2 min on 2 vCPUs (AMD EPYC).", "Together these used 2.6 vCPU-hours."]}}